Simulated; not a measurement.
{"formula": "Hf6CP2", "space_group": "P2_1/c", "property": "electric field gradients and quadrupole couplings", "method": {"name": "r²SCAN", "program": "dft", "known_error": "In our tests on 74 crystals, 83 quadrupole couplings of various elements lay typically 10% from the measured ones, and within 25% four times in five, though small ones can be far off."}, "notes": ["The gradients are for atoms at rest. Vzz is the tensor's principal value of largest size. A coupling is the size of eQVzz/h, for the isotope's tabulated quadrupole moment Q (Stone, IAEA, INDC(NDS)-0833, 2021). A site's number counts its element's sites in the structure's order.", "Spin–orbit coupling is left out, which can move the gradients at and beside Hf. In our tests it moved some heavy elements' by next to nothing, and Bi's in Bi₂Se₃ by over half."], "caution": "Some of these results are doubtful; see the notes after them.", "structure": {"cell": {"a": 5.8, "b": 6.516, "c": 10.071, "beta": 123.61}, "sites": [["Hf", "4e", 0.0983, 0.0259, 0.2485], ["Hf", "4e", 0.2019, 0.6883, 0.0539], ["Hf", "4e", 0.3921, 0.1775, 0.052], ["C", "2a", 0, 0, 0], ["P", "4e", 0.3191, 0.1231, 0.7559]], "relaxed_in": "r²SCAN", "starting_structure": "a calculated one from the Alexandria database"}, "values": {"sites": {"Hf1": {"Vzz_1e21_V_per_m2": 22.5, "asymmetry": 0.88, "Vzz_axis": "at 85° to its shortest bond (to C)", "isotope": "177Hf", "quadrupole_coupling_size_MHz": 1836, "highest_NQR_line_MHz": 361}, "Hf2": {"Vzz_1e21_V_per_m2": 18.3, "asymmetry": 0.6, "Vzz_axis": "at 85° to its shortest bond (to C)", "isotope": "177Hf", "quadrupole_coupling_size_MHz": 1491, "highest_NQR_line_MHz": 307}, "Hf3": {"Vzz_1e21_V_per_m2": -15.8, "asymmetry": 0.57, "Vzz_axis": "at 35° to its shortest bond (to C)", "isotope": "177Hf", "quadrupole_coupling_size_MHz": 1286, "highest_NQR_line_MHz": 266}, "C": {"Vzz_1e21_V_per_m2": 0.95, "asymmetry": 0.45}, "P": {"Vzz_1e21_V_per_m2": -2.35, "asymmetry": 0.71}}}, "ground_state": {"method": "r²SCAN", "program": "dft", "energy_above_hull_meV_per_atom": 48, "magnetic_order": "none"}, "notes_on_the_results": {"notes": ["At C and P, a coarser mesh of k-points may change the gradient by up to a quarter, or by 0.04 × 10²¹ V/m² where it is small.", "Where the asymmetry is near 1, Vzz's sign and axis say little."]}, "run_times": {"this_property": ["r²SCAN single point with electric field gradients, 2 runs (18 atoms): 50 s (280 k-points) and 2.4 min (600 k-points) on 16 vCPUs (Intel Xeon)."]}}